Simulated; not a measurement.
{"formula": "Sr2Rh2Ga3", "space_group": "C2/m", "property": "electric field gradients and quadrupole couplings", "method": {"name": "r²SCAN", "program": "dft", "known_error": "In our tests on 74 crystals, 83 quadrupole couplings of various elements lay typically 10% from the measured ones, and within 25% four times in five, though small ones can be far off."}, "notes": ["The gradients are for atoms at rest. Vzz is the tensor's principal value of largest size. A coupling is the size of eQVzz/h, for the isotope's tabulated quadrupole moment Q (Stone, IAEA, INDC(NDS)-0833, 2021). A site's number counts its element's sites in the structure's order."], "caution": "Some of these results are doubtful; see the notes after them.", "values": {"sites": {"Sr": {"Vzz_1e21_V_per_m2": -8.77, "asymmetry": 0.26, "isotope": "87Sr", "quadrupole_coupling_size_MHz": 64.7, "highest_NQR_line_MHz": 10.7}, "Rh": {"Vzz_1e21_V_per_m2": -10.8, "asymmetry": 0.5}, "Ga1": {"Vzz_1e21_V_per_m2": 12.6, "asymmetry": 0.71, "Vzz_axis": "at 81° to its shortest bond (to Rh)", "isotope": "69Ga", "quadrupole_coupling_size_MHz": 52.1, "highest_NQR_line_MHz": 28.1}, "Ga2": {"Vzz_1e21_V_per_m2": 6.8, "asymmetry": 0.81, "Vzz_axis": "at 75° to its shortest bond (to Rh)", "isotope": "69Ga", "quadrupole_coupling_size_MHz": 28.1, "highest_NQR_line_MHz": 15.5}}}, "structure": {"cell": {"a": 11.119, "b": 3.984, "c": 7.661, "beta": 118.35}, "sites": [["Sr", "4i", 0.363, 0, 0.2386], ["Rh", "4i", 0.3757, 0, 0.7935], ["Ga", "2a", 0, 0, 0], ["Ga", "4i", 0.1569, 0, 0.44]], "relaxed_in": "r²SCAN", "starting_structure": "a calculated one from the Alexandria database"}, "ground_state": {"method": "r²SCAN", "program": "dft", "energy_above_hull_meV_per_atom": 46, "magnetic_order": "none"}, "notes_on_the_results": {"notes": ["By Löwdin's projections, Ga1's p orbital along the axis of Vzz holds 0.62 electrons, and the two across it 0.78 each on average; Ga2's p orbital along the axis of Vzz holds 0.69 electrons, and the two across it 0.73 each on average. These counts move charge from anions to cations, so they compare only between sites with like neighbours, and to about 0.03 electron. In our tests an imbalance of under 0.2 electron followed the gradient poorly.", "At Sr and Rh, a coarser mesh of k-points may change the gradient by up to a quarter, or by 0.04 × 10²¹ V/m² where it is small.", "Where the asymmetry is near 1, Vzz's sign and axis say little."]}, "run_times": {"this_property": ["r²SCAN single point with electric field gradients, 2 runs (7 atoms): 15 s (1,323 k-points) and 30 s (2,904 k-points) on 16 vCPUs (Intel Xeon).", "r²SCAN single point (7 atoms, 675 k-points): 13 s on 16 vCPUs (Intel Xeon).", "Together these used 15 vCPU-minutes."]}}